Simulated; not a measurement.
{"formula": "SrRhPdBi2", "space_group": "P2_1/m", "property": "orbital make-up of the electronic states", "method": {"name": "r²SCAN+rVV10, with Löwdin's projections of the states", "program": "our DFT code", "known_error": "In our tests on 61 crystals, our DFT code and VASP agreed within 0.05 eV on a centre and 1 point on a share nine times in ten, but another choice of orbitals often changes a share by 10 to 60% of itself, and typically moves a centre by 0.1 eV, or by 0.3 for an early metal's d and 0.7 for a metal's p."}, "notes": ["Our DFT code projects the states on free atoms' orbitals, made orthogonal by Löwdin's method, and our own script averages over energy, so counts and shares are approximate.", "A shell's centre is the mean energy of the middle 80% of its filled states, over all its element's atoms, and its marks are the means around their 10% and 90% points. Its count includes its share of the bonds, so a formally empty shell has one too.", "Energies are from the Fermi level, and states are counted down to −12 eV, or −17 for Bi 6s and Bi 6p. A shell may have gaps between its marks, so its centre is a mean and needn't be a level. Weight in a distant band can pull a mark far out, and the centre too.", "Densities of states are of both spins, and are converged to about 5%, except beside narrow peaks and in dips. Those at the Fermi level are averaged over about 0.1 eV, so beside a steep edge they take in its tail.", "The rest of the states lies in shells that aren't named, such as most elements' outer s, or in no orbital, as between the atoms. Most metals' empty p shells aren't projected on, so their neighbours' counts and shares take in part of that weight.", "The empty d shell of Sr is projected on for the shares, and not for the counts.", "The d shell of Sr is wide enough to take in part of the neighbours' states, so its weight at the Fermi level can be too high.", "These states are calculated without spin–orbit coupling, which would split Bi 6p."], "structure": {"cell": {"a": 4.847, "b": 4.697, "c": 10.801, "beta": 92.15}, "sites": [["Sr", "2e", 0.2371, 0.25, 0.2377], ["Rh", "2e", 0.8091, 0.25, 1.0014], ["Pd", "2e", 0.26, 0.25, 0.6358], ["Bi", "2e", 0.2913, 0.25, 0.8866], ["Bi", "2e", 0.7503, 0.25, 0.5031]], "relaxed_in": "r²SCAN+rVV10", "starting_structure": "a calculated one, made by putting other elements into a structure from the Materials Project or the Crystallography Open Database and relaxing it with the learned potential PET-OMat"}, "values": {"filled_shells": {"Rh 4d": {"electrons_per_atom": 8.6, "centre_eV": -2.19, "lower_mark_eV": -4.0, "upper_mark_eV": -0.8}, "Pd 4d": {"electrons_per_atom": 9.4, "centre_eV": -3.12, "lower_mark_eV": -4.4, "upper_mark_eV": -1.7}, "Bi 6s": {"electrons_per_atom": 1.8, "centre_eV": -11.38, "lower_mark_eV": -12.3, "upper_mark_eV": -6.2}, "Bi 6p": {"electrons_per_atom": 3.5, "centre_eV": -3.29, "lower_mark_eV": -5.1, "upper_mark_eV": -0.7}}, "states_at_the_fermi_level_per_eV_per_atom": 0.49, "mean_states_per_eV_per_atom_in_ranges_from_the_fermi_level": {"−1.5 to 0 eV": 0.68, "−0.3 to 0 eV": 0.49, "0 to 0.3 eV": 0.51, "0 to 1.5 eV": 0.44}, "shares_at_the_fermi_level_percent": {"Bi 6p": 36, "Rh 4d": 32, "Sr 4d": 13, "Pd 4d": 9, "Bi 6s": 3, "the rest": 7}, "states_at_the_fermi_level_per_eV_per_atom_of_its_element": {"Sr 4d": 0.32, "Rh 4d": 0.79, "Pd 4d": 0.22, "Bi 6s": 0.04, "Bi 6p": 0.44}}, "ground_state": {"method": "r²SCAN+rVV10", "program": "our DFT code", "energy_above_hull_meV_per_atom": 27, "magnetic_order": "none"}, "notes_on_the_results": {"notes": ["Within 1.5 eV of the Fermi level the density of states, per eV and atom and averaged over about 0.1 eV, is highest (1.10) at the lower end of that range. Within 1.5 eV of the Fermi level it is lowest (0.32) at the upper end of that range."]}, "run_times": {"this_property": ["Our DFT code, r²SCAN+rVV10 single point with density of states, 2 runs (10 atoms, 256 k-points, 1,176-point k-mesh for the density of states): 55 to 59 s each on 16 vCPUs (AMD EPYC).", "Of these, the runs added for the analysis of the shells (methods run: r²SCAN+rVV10) used 16 vCPU-minutes.", "Of these, the runs added for the analysis of the Fermi level (methods run: r²SCAN+rVV10) used 15 vCPU-minutes.", "A calculation may also rest on runs that weren't added for it."]}}